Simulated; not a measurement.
{"formula": "C7H20ClO2PSi2", "space_group": "P-1", "property": "band gap", "method": {"name": "HSE06, without phonons or spin–orbit coupling, but for the values that name the coupling", "program": "dft", "known_error": "In our tests on crystals of molecules or rare-gas atoms, HSE06's gap was 2 to 4.6 eV narrower than our G₀W₀'s and 3.8 narrower than one measured band gap, though 0.3 above one edge of absorption."}, "notes": ["Coordinates of k are in the reciprocal axes of the conventional cell."], "values": {"band_gap_eV": 7.13, "gap_type": "direct", "valence_top_at": "Γ", "conduction_bottom_at": "Γ", "least_direct_gap_eV": 7.13, "band_gap_with_spin_orbit_eV": 7.13}, "structure": {"cell": {"a": 6.546, "b": 8.668, "c": 12.371, "alpha": 76.33, "beta": 75.98, "gamma": 73.67}, "sites": [["H", "2i", -0.0186, 0.0858, 0.3595], ["H", "2i", 0.019, 0.1326, 0.8209], ["H", "2i", 0.0301, 0.7244, 1.0007], ["H", "2i", 0.0685, 0.2237, 0.676], ["H", "2i", 0.1187, 0.0746, 0.0385], ["H", "2i", 0.1337, 0.6705, 0.2261], ["H", "2i", 0.1305, 0.5055, 0.7238], ["H", "2i", 0.1524, 0.8603, 0.8916], ["H", "2i", 0.204, 0.4935, 0.8543], ["H", "2i", 0.2934, 0.44, 0.0371], ["H", "2i", 0.2574, 0.7267, 0.4787], ["H", "2i", 0.2938, 0.6312, 0.7343], ["H", "2i", 0.3864, 0.3887, 0.1664], ["H", "2i", 0.3892, 0.058, 0.8348], ["H", "2i", 0.3765, 0.9547, 0.6003], ["H", "2i", 0.4399, 0.9388, 0.075], ["H", "2i", 0.4637, 0.2462, 0.0743], ["H", "2i", 0.445, 0.6117, 0.3811], ["H", "2i", 0.4132, 0.2459, 0.8559], ["H", "2i", 0.5142, 0.7702, 0.4199], ["Si", "2i", 0.084, 0.2588, 0.1769], ["Si", "2i", 0.2697, 0.8733, 0.2779], ["C", "2i", 0.0001, 0.8232, 0.9284], ["C", "2i", 0.0576, 0.791, 0.2488], ["C", "2i", 0.1404, 0.093, 0.306], ["C", "2i", 0.1569, 0.5772, 0.7784], ["C", "2i", 0.3296, 0.3406, 0.1081], ["C", "2i", 0.3808, 0.7344, 0.4016], ["C", "2i", 0.4974, 0.8786, 0.1536], ["P", "2i", 0.2798, 0.1303, 0.398], ["O", "2i", 0.2367, 0.0407, 0.5168], ["O", "2i", 0.4757, 0.8974, 0.6585], ["Cl", "2i", 0.1873, 0.3741, 0.4082]], "relaxed_in": "r²SCAN+rVV10", "starting_structure": "a measured one from the Crystallography Open Database"}, "ground_state": {"method": "r²SCAN+rVV10", "program": "dft", "energy_above_hull_meV_per_atom": 116, "band_gap_eV": 6.18, "magnetic_order": "none"}, "notes_on_the_results": {"notes": ["The valence bands are as high at the zone-boundary point k = (0, 0, 0.5), to within 0.01 eV.", "Spin–orbit coupling doesn't change the gap in r²SCAN on this structure, and so is taken not to change HSE06's.", "The remaining notes are on the crystal's structure and ground state.", "Its volume ends 6% smaller than in the measured structure from which it began. The calculation leaves out thermal and zero-point expansion."]}, "run_times": {"this_property": ["HSE06 single point with band energies (66 atoms, 12 k-points, bands at 7 k-points): 28 s on 32 vCPUs (AMD EPYC).", "r²SCAN single point, 2 runs (66 atoms): 9 s (18 k-points) and 16 s (72 k-points) on 16 vCPUs (AMD EPYC).", "r²SCAN single point with band energies, 3 runs (66 atoms, 18 k-points): from 13 s (bands at 15 k-points) to 30 s (bands at 94 k-points) on 16 vCPUs (AMD EPYC), summing to 57 s.", "r²SCAN+SOC single point with band energies (66 atoms, 18 k-points, with a search for the band edges over many further k-points): 32 s on 16 vCPUs (AMD EPYC).", "Together these used 45 vCPU-minutes.", "Of these, the runs added for a study of the band edges with spin–orbit coupling (methods run: r²SCAN, r²SCAN+SOC) used 30 vCPU-minutes.", "A calculation may also rest on runs that weren't added for it."]}}